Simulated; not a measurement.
{"formula": "La2HfO5", "space_group": "Pnma", "property": "lattice thermal conductivity", "of": {"temperature_K": 300}, "method": {"name": "the phonons' Boltzmann equation with three-phonon, four-phonon and isotope scattering, and wave-like tunnelling between branches, on forces from r²SCAN", "program": "The DFT code, phono3py 4.13 and FourPhonon 1.3, with our own scripts for the force constants", "known_error": "In our test of r²SCAN near 300 K on 7 crystals with such strongly damped phonons, it was typically a factor of 1.4 from the measured value, and mostly too low."}, "notes": ["The crystal is taken as perfectly ordered, and any mixing of its elements on one kind of site, as in a solid solution, would usually lower the conductivity, and greatly if their masses differ widely.", "The conductivity is a mean over directions, for the perfect lattice as it is at 0 K, whether or not that survives to this temperature.", "The force constants were fitted to the forces in 46 randomly displaced supercells, with Born charges found by perturbation theory with r²SCAN.", "The strongest bonds set the cubic forces' share, which says little of a loosely held atom.", "The carriers' medians are weighted by the heat that each mode carries, and that of the free path needn't be the product of the other two. These medians follow whichever modes still carry the heat, so more scattering can raise them.", "Branches are counted from the lowest at each wavevector.", "The phonons' mesh has 165 wavevectors, and a listed mode's share of the heat is that of all its equivalent wavevectors together. The modes nearest Γ also stand for the longer waves that the mesh misses, so their shares, and those of the lowest frequencies, depend on the mesh. The four-phonon rates are sampled at random, so the lifetime and share of a mode that is scattered mostly that way can be far off.", "Tunnelling between branches is in the conductivity, and is left out of the shares of the heat and of the medians.", "An element's sites are numbered in the order in which the structure lists them.", "Wavevectors q are in the reciprocal axes of the conventional cell.", "The values leave out spin–orbit coupling.", "The remaining notes are on the crystal's structure and ground state.", "The gap in r²SCAN is typically 20 to 30% too narrow, by our tests."], "caution": "Some of these results are doubtful; see the notes after them.", "structure": {"cell": {"a": 7.744, "b": 3.899, "c": 16.476}, "sites": [["La", "4c", 0.1156, 0.25, 0.083], ["La", "4c", 0.1339, 0.25, 0.7433], ["Hf", "4c", 0.1211, 0.25, 0.4291], ["O", "4c", 0.2834, 0.25, 0.3322], ["O", "4c", 0.3486, 0.25, 0.498], ["O", "4c", 0.3942, 0.25, 0.6733], ["O", "4c", 0.4097, 0.25, 0.9657], ["O", "4c", 0.4112, 0.25, 0.151]], "relaxed_in": "r²SCAN", "starting_structure": "a calculated one from the Alexandria database"}, "values": {"conductivity_W_per_m_K": 1.8, "conductivity_by_axis_W_per_m_K": {"a": 1.3, "b": 2.4, "c": 1.6}, "isotopically_pure_conductivity_W_per_m_K": 1.8, "conductivity_in_100_nm_grains_W_per_m_K": 1.4, "conductivity_by_axis_within_one_100_nm_grain_W_per_m_K": {"a": 1.1, "b": 2.0, "c": 1.2}, "frequency_below_which_heat_is_carried_in_100_nm_grains_cm-1": {"50%": 77, "90%": 401}, "percent_of_heat_by_the_lowest_three_branches_in_100_nm_grains": 38, "lattice_thermal_diffusivity_mm2_per_s": 0.8, "isochoric_heat_capacity_MJ_per_m3_K": 2.21, "heat_carriers": {"median_free_path_nm": 12, "median_speed_km_per_s": 2.7, "median_lifetime_ps": 5.1, "percent_of_heat_capacity_that_carries_half_the_heat": 0.41}, "frequency_below_which_heat_is_carried_cm-1": {"50%": 46, "90%": 335}, "percent_of_heat_by_frequency_cm-1": {"0 to 100": 69, "100 to 200": 16, "200 to 300": 4, "300 to 400": 4, "400 to 500": 2, "500 to 600": 3, "over 600": 3}, "percent_of_heat_by_branch": {"1": 17, "2": 26, "3": 10, "4": 3, "5": 2, "6": 1, "7 to 96": 41}, "modes_that_carry_the_most_heat": [{"branch": 1, "at": "q = (0, 1/11, 0)", "equivalent_wavevectors": 2, "frequency_cm-1": 22, "speed_km_per_s": 2.7, "lifetime_ps": 69, "percent_of_heat": 7.6}, {"branch": 2, "at": "q = (1/5, 0, 1/3)", "equivalent_wavevectors": 4, "frequency_cm-1": 32, "speed_km_per_s": 2.8, "lifetime_ps": 32, "percent_of_heat": 6.5}, {"branch": 2, "at": "q = (0, 1/11, 1/3)", "equivalent_wavevectors": 4, "frequency_cm-1": 29, "speed_km_per_s": 2.7, "lifetime_ps": 31, "percent_of_heat": 5.5}, {"branch": 2, "at": "q = (0, 0, 1/3)", "equivalent_wavevectors": 2, "frequency_cm-1": 22, "speed_km_per_s": 3.2, "lifetime_ps": 33, "percent_of_heat": 4.5}, {"branch": 2, "at": "q = (0, 1/11, 0)", "equivalent_wavevectors": 2, "frequency_cm-1": 25, "speed_km_per_s": 3.3, "lifetime_ps": 24, "percent_of_heat": 4.0}, {"branch": 3, "at": "q = (0, 0, 1/3)", "equivalent_wavevectors": 2, "frequency_cm-1": 37, "speed_km_per_s": 4.6, "lifetime_ps": 14, "percent_of_heat": 3.8}, {"branch": 1, "at": "q = (1/5, 0, 0)", "equivalent_wavevectors": 2, "frequency_cm-1": 24, "speed_km_per_s": 2.7, "lifetime_ps": 26, "percent_of_heat": 3.3}, {"branch": 1, "at": "q = (0, 0, 1/3)", "equivalent_wavevectors": 2, "frequency_cm-1": 19, "speed_km_per_s": 2.9, "lifetime_ps": 23, "percent_of_heat": 2.5}], "heat_capacity_weighted_anharmonic_linewidth_percent_of_frequency": 6.9, "cubic_forces_at_classical_thermal_displacements_percent_of_harmonic": 15, "four_phonon_percent_of_heat_carrying_phonons_scattering": 18, "tunnelling_percent_of_conductivity": 29}, "ground_state": {"method": "r²SCAN", "program": "dft", "energy_above_hull_meV_per_atom": 27, "magnetic_order": "none"}, "notes_on_the_results": {"notes": ["The conductivity would be 26% higher without four-phonon scattering, and unchanged in the relaxation-time approximation.", "Our own correction for the longest sound waves, which phono3py's mesh samples poorly, gives 13% of the conductivity.", "The grains' walls are taken to scatter every phonon. The conductivity in grains includes 0.52 W/(m K) of tunnelling, which was calculated again with the walls' scattering added to the modes' widths. The values by axis within one grain include tunnelling.", "Tunnelling isn't calculated again for the mean values without four-phonon scattering and with one isotope of each element, but is held at 0.52 W/(m K).", "By the fitted force constants, the lowest optical mode at Γ is 55 cm⁻¹, moving the atoms mostly along a, with 70% of its kinetic energy on La (62% on La2), 20% on Hf and 10% on O; and the lowest mode of the waves that double the cell, at q = (0, 0, 1/2), is 29 cm⁻¹, moving the atoms mostly along a, with 53% of its kinetic energy on La (26% on La1 and 26% on La2), 33% on Hf and 14% on O. Under 40 cm⁻¹ the fit can be off by tens of cm⁻¹, and can hide a weak instability. A mode can be low because its atoms are heavy, so these shares needn't show which atom is held most loosely.", "At 300 K its phonons are strongly damped. Heat then also shifts their frequencies, which is left out, and can change the value by a third or more.", "A separate calculation of its harmonic spectrum, by frozen waves, found no imaginary mode at its own wavevectors.", "The remaining notes are on the crystal's structure and ground state.", "Learned potentials relaxed some other structures of this formula and put them higher, and DFT didn't calculate them, so one may still be lower."]}, "run_times": {"this_property": ["Drawing of randomly displaced supercells: 2 s on 4 vCPUs (AMD EPYC).", "r²SCAN single point, 50 runs: from 15 s (128 atoms, 2 k-points) to 77 s (160 atoms, 4 k-points) on 16 vCPUs (AMD EPYC), summing to 26 min.", "r²SCAN DFPT permittivity and Born charges with their ground state (32 atoms, 20 k-points, further k-points of its own for the field's response): 43 s on 16 vCPUs (AMD EPYC).", "phono3py and FourPhonon, phonon Boltzmann transport with three-phonon scattering and randomly sampled four-phonon processes, after a fit of force constants to given forces (32 atoms, 165 three-phonon q-points): 9.9 min on 16 vCPUs (AMD EPYC).", "Together these used 9.8 vCPU-hours."]}}